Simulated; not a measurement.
{"formula": "Sr3W5N12", "space_group": "Ia-3d", "property": "band gap", "method": {"name": "HSE06, without phonons or spin–orbit coupling, but for the values that name the coupling", "program": "dft", "known_error": "In our tests on 150 semiconductors to which it gave 1 to 4 eV, HSE06 missed the measured gap by 0.3 eV on average, and was up to about 1 eV too narrow in ionic ones."}, "notes": ["The change that spin–orbit coupling makes to the gap is from HSE06 made self-consistent with it."], "structure": {"cell": {"a": 13.057}, "sites": [["Sr", "24c", 0.125, 0, 0.25], ["W", "16a", 0, 0, 0], ["W", "24d", 0.375, 0, 0.25], ["N", "96h", 0.0372, 0.0412, 0.645]], "relaxed_in": "r²SCAN", "starting_structure": "a calculated one from the Open Quantum Materials Database"}, "values": {"band_gap_eV": 1.69, "gap_type": "direct", "valence_top_at": "Γ", "conduction_bottom_at": "Γ", "least_direct_gap_eV": 1.69, "band_gap_with_spin_orbit_eV": 1.66, "least_direct_gap_with_spin_orbit_eV": 1.66}, "ground_state": {"method": "r²SCAN", "program": "dft", "energy_above_hull_meV_per_atom": 6, "band_gap_eV": 1.19, "band_gap_with_spin_orbit_eV": 1.14, "magnetic_order": "none"}, "run_times": {"this_property": ["HSE06 single point (80 atoms, 2×2×2 k-mesh): 59 s on 32 vCPUs (Intel Xeon).", "HSE06 single point with band energies (80 atoms, 2×2×2 k-mesh, bands at 1 k-point): 1.8 min on 32 vCPUs (Intel Xeon).", "HSE06+SOC single point with band energies (80 atoms, 2×2×2 k-mesh, bands at 1 k-point): 8.7 min on 32 vCPUs (Intel Xeon).", "Together these used 6.1 vCPU-hours."]}}